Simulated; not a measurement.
{"formula": "Ag4NiF7", "space_group": "P-1", "property": "relaxed structure and formation energy", "method": {"name": "r²SCAN+U (U = 2.4 eV on Ni)", "program": "dft", "known_error": "On oxides and halides with a U in our tests, it missed measured formation enthalpies by 0.03 eV per atom and volumes by 1% on average. Its competing phases and elements may have used any of our builds. Put on one zero, their energies agreed within 0.13 meV per atom in nine of ten, but about one magnetic run in fifty ended in another state."}, "notes": ["A learned potential took the relaxation's first steps, and DFT finished it. No distortion of lower symmetry was looked for, except any that an order of spins or orbitals brings, so the crystal may be unstable against one.", "The hull is built from a list of measured and predicted phases of these elements, in the same method. Most of those were relaxed by a learned potential and then loosely by DFT, which in a few left the potential's cell as it was.", "The energies of the metals with a U, and of O₂, F₂ and Cl₂, each have a shift that is fitted to measured formation enthalpies.", "In our tests on fluorides of Cr and Co, the method favoured the metal's higher valence by about 0.2 eV per metal atom, which bears on the energy above the hull.", "The states at the Fermi level are averaged over about 0.1 eV.", "A label such as Ag1 counts that element's sites, in the structure's order.", "The formation energy is relative to fcc Ag, Ni's fitted energy and F₂'s fitted energy.", "Our list of phases has no other structure of this formula, so none was compared.", "r²SCAN+U can choose the wrong magnetic order, or give one to a crystal that really has none."], "caution": "Some of these results are doubtful; see the notes after them.", "values": {"formation_energy_eV_per_atom": -1.469, "energy_above_hull_meV_per_atom": 39, "band_gap_eV": 0.0, "states_at_fermi_level_per_eV_per_atom": 0.45, "unenhanced_sommerfeld_coefficient_mJ_per_K2_per_mol_of_atoms": 1.06, "density_g_per_cm3": 6.43, "volume_Å3_per_atom": 13.41, "magnetic_order": "antiferromagnetic", "kind_of_order_is_decided_in_this_method": true, "net_moment_μB_per_formula_unit": 0.0, "dimensions_of_bonding": 3, "is_polar": false, "nearest_neighbours_Å": {"Ni–F": 1.93, "Ag–F": 2.18}, "neighbours": {"Ag1": "8 F (3 at 2.18 to 2.30 and 5 at 2.74 to 3.07 Å) and 2 Ag at 3.16 and 3.17 Å [1 more F at 3.26 Å]", "Ag2": "8 F (4 at 2.20 to 2.35 and 4 at 2.69 to 3.14 Å) and 3 Ag (1 at 2.84, 1 at 3.16 and 1 at 3.17 Å) [1 more F at 3.47 Å]", "Ni": "6 F (2 at 1.93, 2 at 1.99 and 2 at 2.02 Å) [NiF₆ octahedron, angles 86 to 94°]", "F1": "2 Ni at 1.93 Å (180° apart) and 2 Ag at 2.88 Å", "F2": "1 Ni at 1.99 Å and 3 Ag (1 at 2.20, 1 at 2.35 and 1 at 2.86 Å)", "F3": "1 Ni at 2.02 Å and 4 Ag (2 at 2.25 to 2.28 and 2 at 2.69 to 2.91 Å)", "F4": "5 Ag (3 at 2.18 to 2.35 and 2 at 2.74 to 2.78 Å)"}, "shortest_distances_of_other_pairs_Å": {"Ag–Ni": 3.33, "Ni–Ni": 3.87}, "lowest_mixture_of_other_formulas": [{"formula": "Ag3F4", "space_group": "I-42d", "share_of_atoms": 0.583, "formation_energy_eV_per_atom": -1.253, "structure_is_by_analogy": true}, {"formula": "AgNiF3", "space_group": "I4/mcm", "share_of_atoms": 0.417, "formation_energy_eV_per_atom": -1.866, "structure_is_from": "our own calculations"}], "energy_above_that_mixture_meV_per_atom": 39}, "structure": {"cell": {"a": 3.868, "b": 5.321, "c": 8.202, "alpha": 74.99, "beta": 80.71, "gamma": 86.68}, "sites": [["Ag", "2i", 0.2637, 0.8289, 0.3873], ["Ag", "2i", 0.4725, 0.4017, 0.18], ["Ni", "1a", 0, 0, 0], ["F", "1d", 0.5, 0, 0], ["F", "2i", 0.0094, 0.365, 0.859], ["F", "2i", 0.092, 0.8951, 0.7765], ["F", "2i", 0.29, 0.2955, 0.477]], "relaxed_in": "r²SCAN+U (U = 2.4 eV on Ni)", "before_relaxation": {"source": "a calculated one from the Alexandria database", "space_group": "C2/m", "cell": {"a": 14.955, "b": 3.808, "c": 6.839, "beta": 106.61}, "sites": [["Ag", "4i", 0.291, 0, 0.7698], ["Ag", "4i", 0.4278, 0, 0.315], ["Ni", "2a", 0, 0, 0], ["F", "2b", 0, 0.5, 0], ["F", "4i", 0.0173, 0, 0.3039], ["F", "4i", 0.1438, 0, 0.042], ["F", "4i", 0.2894, 0, 0.3783]]}}, "notes_on_the_results": {"notes": ["The crystal's relaxation began in space group C2/m with 12 atoms in the primitive cell, and didn't keep that symmetry.", "Through its 8 F, Ag1 shares faces with 2 Ag and 1 Ni, edges with 7 Ag and 1 Ni, and corners with 9 Ag. Through its 8 F, Ag2 shares faces with 3 Ag and 1 Ni, edges with 4 Ag and 3 Ni, and corners with 10 Ag. Through its 6 F, Ni shares faces with 4 Ag, edges with 8 Ag, and corners with 2 Ni (Ni–F–Ni 180°).", "Against the structure on which the magnetic orders were first compared, the lowest one's relaxation strains the crystal by up to 6.5% and shifts atoms by up to 0.24 Å.", "Occupations of the d shells' natural orbitals, out of 1 for each spin, with U = 2.4 eV on Ni: Ni, majority 1.00 × 4, 0.99 and minority 1.00, 0.99 × 2, 0.12, 0.10.", "The electrons with a U may settle in several states, and this is the lowest that a search found in this cell.", "Its Fermi level lies about 0.2 eV below a gap of about 1.4 eV, with 2 holes between them for every 24 atoms.", "The crystal comes out as a metal with its U, which suits insulators: a U favours moments, and an order of charges or orbitals that would open a gap can be missed."]}, "run_times": {"relaxation_and_ground_state": ["The learned potential PET-OMat, first guess at the structure, which DFT may not use (12 atoms): 9 s on 4 vCPUs (AMD EPYC).", "r²SCAN+U single point, 7 runs: from 16 s (12 atoms, 60 k-points, spin-polarised) to 24 s (12 atoms, 72 k-points, spin-polarised) on 4 vCPUs (AMD EPYC), summing to 2.1 min.", "r²SCAN+U single point, 61 runs: from 8 s (12 atoms, 168 k-points, light settings) to 94 s (24 atoms, 360 k-points, spin-polarised) on 16 vCPUs (AMD EPYC), summing to 22 min.", "r²SCAN+U search for the lowest filling of the orbitals, 3 runs (spin-polarised, light settings): from 13 s (12 atoms, 15 k-points) to 26 s (24 atoms, 12 k-points) on 4 vCPUs (AMD EPYC), summing to 55 s.", "r²SCAN+U relaxation, 6 runs (spin-polarised): from 20 s (12 atoms, 240 k-points, 3 steps) to 2.0 min (24 atoms, 320 k-points, 5 steps) on 16 vCPUs (AMD EPYC), summing to 7.0 min.", "r²SCAN+U single point with band energies, 2 runs (24 atoms, 360 k-points, spin-polarised): 1.9 min (bands at 206 k-points) and 1.9 min (bands at 207 k-points) on 16 vCPUs (AMD EPYC).", "Together these used 9.1 vCPU-hours."]}}